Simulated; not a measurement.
{"formula": "Ag2CdGeS4", "space_group": "Pmn2_1", "property": "point defect", "of": {"defect": "Ag on Cd's site"}, "method": {"name": "r²SCAN supercell at one k-point, searched from several starting structures in PBEsol, corrected for its size, and set against HSE06's band edges", "program": "VASP 6.6.1, with our DFT code for the band edges and the permittivity, and pydefect 0.10.1 for the correction", "known_error": "This sort of defect wasn't checked systematically, but donors' levels deeper than 0.1 eV were 0.4 eV from measured ones on average, and anion vacancies' 0.6 eV; formation energies were 0.5 eV off for Schottky and Frenkel pairs, nearly all in halides, and a like calculation of neutral oxygen vacancies was 0.8 eV off."}, "notes": ["Charges from +3 to −3 were calculated, in a supercell of 48 atoms whose images lie 9.7 Å apart. There, at one mean-value k-point, away from Γ, VASP relaxed 19 defect structures with PBEsol, and then, with r²SCAN, the best at each charge that the defect held. A relaxation stops, often at its first step in the second functional, once it is predicted to gain under 4 meV more in the first or 8 meV in the second, and that gain is counted. One that runs out of steps may have up to 50 meV left. The size correction (after Kumagai and Oba) uses a static permittivity of 8.6 to 9.6 by axis.", "Where Ag has a partly filled d or f shell, its levels are less sure, since r²SCAN misplaces such a shell.", "Only the nearest neighbours are listed, so longer bonds may be left out.", "The remaining notes are on the crystal's structure and ground state.", "r²SCAN puts Cu's and Ag's filled d levels too high, so such a compound's gap is typically 0.6 to 1.1 eV too narrow, and can close."], "caution": "Some of these results are doubtful; see the notes after them.", "structure": {"cell": {"a": 7.79, "b": 7.096, "c": 6.656}, "sites": [["Ag", "4b", 0.242, 0.1725, 0], ["Cd", "2a", 0, 0.3583, 0.4812], ["Ge", "2a", 0, 0.6734, 0.9847], ["S", "2a", 0, 0.3809, 0.8657], ["S", "2a", 0, 0.68, 0.319], ["S", "4b", 0.2317, 0.8308, 0.8778]], "relaxed_in": "r²SCAN", "starting_structure": "a calculated one from the Materials Project"}, "values": {"host_band_gap_eV": 1.76, "stable_charges": [0, -1], "transition_levels": [{"charges": "0/-1", "above_valence_band_eV": 0.11, "below_conduction_band_eV": 1.65, "kind": "shallow acceptor"}], "formation_energy_with_fermi_level_at_valence_band_top_eV": {"0": 0.73, "-1": 0.84}, "formation_energy_with_fermi_level_in_mid_gap_eV": -0.04, "growth_for_these_energies": {"favours_the_defect": "most", "chemical_potentials_from_elements_at_0_K_eV": {"Ag": -0.28, "Cd": -1.78}, "in_equilibrium_with": ["elemental S", "solid Ag₁₀Ge₃S₁₁ (structure by analogy)", "solid Ag₂GeS₃ from the Materials Project"]}, "opposite_growth": {"chemical_potentials_from_elements_at_0_K_eV": {"Ag": -0.04, "Cd": -1.0}, "in_equilibrium_with": ["elemental Ge", "solid CdS from the Materials Project", "solid Cd₂GeS₄ (structure by analogy)"], "adds_to_formation_energy_eV": 0.55}}, "ground_state": {"method": "r²SCAN", "program": "our DFT code", "energy_above_hull_meV_per_atom": 0, "magnetic_order": "none"}, "notes_on_the_results": {"notes": ["Aligned by the mean electrostatic potential, HSE06's valence-band top lies 0.47 eV below r²SCAN's, and its conduction-band bottom 0.22 eV above r²SCAN's, whose gap is 1.07 eV with the supercell's settings. Unless it is said below, a deep level stays put while those edges move, so its depth changes by that edge's shift.", "The level (0/−1) is shallow: no deeper state of its hole was found by a search that began in PBEsol, and a hydrogen-like model with a calculated band mass of 0.68 free-electron masses binds it by roughly 0.11 eV.", "At a charge of −1, it has 4 S at 2.53 to 2.58 Å, where Cd had 4 S at 2.52 to 2.58 Å.", "With the Fermi level at the valence-band top, the formation energy is 2.45 eV at a charge of +3, 1.04 eV at +1 and 5.68 eV at −3. By these runs those charges are never stable, and in a larger cell the defect may not keep them.", "With the Fermi level less than 0.92 eV below the conduction-band bottom its energy is below zero, so it would form until it had pushed the Fermi level back.", "Another form of this crystal is 3 meV per atom lower, so this one may be unstable to a distortion that this supercell can't hold."]}, "run_times": {"this_property": ["Our DFT code, r²SCAN single point (16 atoms, 36 k-points): 12 s on 4 vCPUs (AMD EPYC).", "Our DFT code, HSE06 single point (16 atoms, 54 k-points): 1.9 min on 16 vCPUs (AMD EPYC).", "Our DFT code, r²SCAN single point with band energies (16 atoms, 54 k-points, bands at 4 k-points): 22 s on 4 vCPUs (AMD EPYC).", "Our DFT code, r²SCAN DFPT Γ-point phonons, permittivity and Born charges with their ground state (16 atoms, 72 k-points, 294-point k-mesh for the density and further k-points of its own for the field's response): 6.5 min on 16 vCPUs (Intel Xeon).", "pydefect, finite-size charge corrections, 23 runs: 2 to 3 s each on 4 vCPUs, summing to 47 s.", "Its runs, timed or not, include those on the perfect crystal, and any on an element, but not those behind its hull of competing phases."]}}